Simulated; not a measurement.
{"formula": "Ti5Co4Rh", "space_group": "P4/mmm", "property": "magnetic moments under pressure", "method": {"name": "r²SCAN, from cells of slightly less and more volume with the shape and atoms relaxed, at 0 K", "program": "dft", "known_error": "In our tests of r²SCAN on three strongly magnetic metals, the net moment's fall with pressure was within 12% of the measured one in two of them, but three times too small in YFe₂, and in 29 crystals whose d ln m/d ln V was 1 or more, another meta-GGA found no magnetic order in half, and typically differed by a factor of two in the rest."}, "notes": ["The remaining notes are on the crystal's structure and ground state.", "r²SCAN puts the magnetic metals Cr, Fe and Co too low in energy beside many of their compounds, so one that has been made can seem unstable, most of all where that element is among its competing phases.", "r²SCAN can give a metal moments that are too large, or that the real one lacks, and can choose the wrong order."], "caution": "The crystal's structure or ground state is in some doubt; see the notes after the results.", "values": {"log_moment_slope_with_log_volume": 1.98, "hydrostatic_bulk_modulus_GPa": 169}, "structure": {"cell": {"a": 2.995, "c": 15.197}, "sites": [["Ti", "1a", 0, 0, 0], ["Ti", "2g", 0, 0, 0.1963], ["Ti", "2g", 0, 0, 0.3924], ["Co", "2h", 0.5, 0.5, 0.0976], ["Co", "2h", 0.5, 0.5, 0.2958], ["Rh", "1d", 0.5, 0.5, 0.5]], "relaxed_in": "r²SCAN", "starting_structure": "a calculated one from the Alexandria database"}, "ground_state": {"method": "r²SCAN", "program": "dft", "energy_above_hull_meV_per_atom": 1, "magnetic_order": "antiferromagnetic", "kind_of_order_is_decided_in_this_method": false}, "notes_on_the_results": {"notes": ["With 2% less and more volume (steps of 0.02 in ln V), and the shape and atoms relaxed, in the same magnetic order, the pressure changes by +3.53 and −3.24 GPa, which is a bulk modulus of 169 GPa. Each 1% of volume changes a by 0.35% and c by 0.31%.", "The integral of the spin density's size, which is 0.78 μB per atom, changes by −3.91% when squeezed and by +4.01% when stretched, so d ln m/d ln V is 1.98.", "The remaining notes are on the crystal's structure and ground state.", "The magnetic order is undecided, since the lowest states are too close to rank with confidence."]}, "run_times": {"this_property": ["r²SCAN relaxation in a fixed cell, 5 runs (20 atoms, 324 k-points, spin-polarised): from 46 s (2 steps) to 86 s (3 steps) on 16 vCPUs, summing to 5.4 min."]}}